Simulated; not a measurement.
{"formula": "TiTaMnRh", "space_group": "P4mm", "property": "optical response and colour of a metal", "method": {"name": "r²SCAN", "program": "dft", "known_error": "In our tests on 21 metals, its reflectance near 633 nm missed the measured one by 4 percentage points in the median, but by 19 to 28 in copper, TiN and AuAl₂, and in an earlier test by 38 in VN."}, "notes": ["The spectrum is that of independent particles, without local fields or spin–orbit coupling. The free electrons' damping isn't calculated, but taken as 0.1 eV. The transitions between bands are smeared by 0.1 eV, and their lifetimes, which would smooth peaks and dips, are left out.", "A reflectance is a flat surface's at normal incidence, and the colour is that of its mirror reflection in daylight. They and ε are means over polarisations. The film is free-standing and has that mean ε, and the sunlight is AM1.5G. The sphere is far smaller than the wavelength, and a value for a range is a mean over photon energy. The dip is the lowest clear local minimum from 390 to 750 nm, and its place is only rough.", "The lowest plasmon is taken as the first energy at which ε₁ rises through zero with an ε₂ under 2, or under 5 if that zero is sharp. The strongest peak of energy loss can lie far higher. Over 8 eV ε₁ often grazes zero, so the plasmon can be many eV wide, and another zero could have counted. Its energy hasn't been tested against measurement."], "values": {"unscreened_plasma_energy_of_free_electrons_eV": 4.38, "least_unscreened_plasma_energy_over_polarisations_eV": 4.06, "polarisation_of_plasmon_and_onset": "across c", "lowest_plasmon_eV": 13.26, "interband_onset_eV": null, "reflectance_percent": {"450 nm": 56, "550 nm": 52, "633 nm": 51, "650 nm": 51}, "permittivity_at_633_nm": {"ε1": 9.2, "ε2": 22}, "dip_in_reflectance": {"wavelength_nm": 620, "reflectance_percent": 51}, "interband_ε2": {"0.5 eV": 62, "0.75 eV": 38, "1 eV": 35, "1.25 eV": 27, "1.5 eV": 27, "2 eV": 22, "3 eV": 25, "5 eV": 18}, "colour_CIELAB": {"L*": 77, "a*": 0, "b*": -3, "C*": 4}, "sunlight_absorbed_by_an_opaque_piece_percent": 43, "daylight_through_a_10_nm_film_percent": 18, "width_of_hyperbolic_range_eV": 0.0, "absorption_of_a_small_sphere_in_water_um2_per_um3": {"400 to 700 nm": 8.9, "700 to 1350 nm": 4.7}, "mean_interband_ε2_from_800_to_2500_nm": 35}, "structure": {"cell": {"a": 3.045, "c": 6.206}, "sites": [["Ti", "1a", 0, 0, 0], ["Ta", "1a", 0, 0, 0.468], ["Mn", "1b", 0.5, 0.5, 0.2306], ["Rh", "1b", 0.5, 0.5, 0.7427]], "relaxed_in": "r²SCAN", "starting_structure": "a calculated one from the Alexandria database"}, "ground_state": {"method": "r²SCAN", "program": "dft", "energy_above_hull_meV_per_atom": 73, "magnetic_order": "none"}, "notes_on_the_results": {"notes": ["The free electrons' plasma energy is 4.38 eV (4.5 across c and 4.1 along c). The plasmon is given for light polarised across c, where the crystal conducts best. That polarisation's ε₁ first rises through zero at 1.14 eV, but with an ε₂ of 28 that is too damped to count as a plasmon. The lowest zero that is sharp, or has little loss, is the plasmon at 13.26 eV.", "Up to 8 eV, the mean ε₂ of the transitions between bands has a local peak of 28 at 2.6 eV. For light polarised across c, the ε₂ of the transitions between bands is already over 1 at 0.3 eV, the lowest energy that is looked at, so no onset is given. A clear window, in which it stays under 1 just above the plasmon, is looked for only where the plasmon lies under 5 eV.", "The absorption of a small sphere of it in water has no strong, clear peak between 0.5 and 5 eV, but rises to 30 μm² per μm³ by 5 eV. The sphere's plasmon needs ε₁ near −3.5 and a small ε₂.", "From 3.10 eV to 3.60 eV, ε₁ is negative for one polarisation and positive for another, and that is the widest of several such stretches. But to count as hyperbolic it has to be larger in size than ε₂ in both, and no such range is 0.05 eV wide. Within that stretch it comes nearest at 3.40 eV, where ε is 2.6 + 22i across c and −4.2 + 22i along c."]}, "run_times": {"this_property": ["r²SCAN single point with independent-particle optics (4 atoms, 980 k-points, 245-point k-mesh for the optics, 69 bands, k·p interpolation between the k-points): 41 s on 4 vCPUs (AMD EPYC)."]}}